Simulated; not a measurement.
{"reaction": "[As(C₄H₄O₆)(OH)] ⇌ [As(C₄H₃O₆)(OH)]⁻ + H⁺", "what": "Loss of a proton from As(III) with 1 × L-tartrate, at a net charge of 0", "ligand": {"name": "L-tartrate", "as_a_neutral_molecule": "C₄H₆O₆", "SMILES_without_its_movable_protons,_and_with_its_donors_numbered": "[O-:2]C(=[O:3])[C@H]([O-:1])[C@@H]([O-:6])C([O-:4])=[O:5]"}, "about": "An equilibrium in water at 25 °C and infinite dilution, of the sort that decides what wet etches, cleans and polishes dissolve and keep in solution. A complex here has one central atom, and is given in its lowest form found, with whatever number of bound waters that has. Ions and ligands are crossed to fill series, so many of these species would really precipitate, polymerise or react further, or form too slowly to be seen, and none of that is considered.", "series": ["Loss of a proton from M(III) with 1 × L-tartrate, at a net charge of 0", "Loss of a proton from As(III) with 1 × L, at a net charge of 0", "Loss of a proton from As(III) with n × L-tartrate, at a net charge of 0", "Loss of a proton from As(III) with 1 × L-tartrate, at a net charge of q"], "method": {"solvent": "There are two models of the water, both inside a continuum. The fuller one gives each solute 12 explicit outer waters, beyond any that are bound to its centre. The other has no outer waters. The continuum has no hydrogen bonds, and hydrates small or highly charged ions too weakly, so without outer waters a reaction that neutralises charge is often too favourable by many powers of ten.", "structures": "The learned potential OrbMol-v2, with a cheap continuum and corrections from DFT, searched the number of bound waters, the donors, the protons' places, the shape and the conformation. The lowest forms were then relaxed in B3LYP-D4 by PySCF, in C-PCM water with SMD's radii, with def2-SVP on H to F, def2-TZVP on heavier atoms (less the main groups' f functions), and diffuse functions on N, chalcogens and halogens. They were ranked by their free energy in ωB97M-V, the main method, less 8 kJ/mol for each bound water, which is our estimate of its gain from outer waters. The lowest was given outer waters, as were any close second and any likely form with one or two more bound waters, which may last only among outer ones. The lowest of those was then taken, by that method and the potential's vibrations, or by DFT's own where those were in doubt. It's used in every method. The model with no outer waters uses the form from which that cluster was begun, which needn't be its own lowest. Except under its clusters, a species is described below as it is with no outer waters.", "outer_waters": "The learned potential searched about 250 arrangements of the outer waters on that form, and B3LYP-D4 relaxed the whole of the likeliest cluster in which the solute keeps its protons and ligands. Its vibrations are from one-sided differences of DFT's forces, less the potential's estimate of their anharmonic error. A solute X has the chemical potential of X(H₂O)₁₂, less that of (H₂O)₁₂ at a twelfth of the liquid's concentration. One minimum so stands for the liquid's many arrangements. Bound waters may come off as it relaxes, which leaves more than 12 outer ones, and those further ones are subtracted at water's own chemical potential. The solute's conformation isn't searched again among the waters, so it may keep an inner hydrogen bond that they would really open. A free ligand, or an ion with only water's ligands, usually has the mean of two or three independent searches. Any CCSD(T) value with outer waters is ωB97M-V's, plus what CCSD(T) changes in the reaction without them, in which each proton is for this counted as H₃O⁺ less H₂O. There is none if a species has another form among the waters.", "free_energies": "All methods share the terms for nuclear motion: a rigid rotor with B3LYP-D4's unscaled harmonic vibrations, from differences of its forces, with Grimme's free-rotor entropy for modes under about 100 cm⁻¹. Small imaginary wavenumbers, which waters' nearly free turns often give, count as real. The terms include the spin's multiplicity and the symmetry number, which for a complex and its clusters is that of its donors on the nearest ideal polyhedron, halved if it's chiral and its ligand isn't. A linear complex has the whole molecule's, if that is larger. Other forms, conformers and orbital degeneracy aren't counted. Solutes are at 1 mol/L, and water is the pure liquid.", "energies": "Final energies are single points by PySCF, in the def2-TZVPD basis with density fitting, in SMD's continuum of water at 25 °C, with SMD18's radii for Br and I and at least 2 Å for each metal. Elements past Kr have def2's scalar-relativistic core potentials, and there is no other relativity, no spin–orbit coupling and no counterpoise correction. The second continuum is C-PCM, with 1.2 times the van der Waals radii (1.32 Å for H, and at least 2.4 Å for metals) and no surface tensions. The values in a vacuum are on the same structures. There most ions with two or more negative charges don't bind their last electrons, which only the basis holds in. CCSD(T) is a composite estimate of its basis limit in a vacuum, with ωB97M-V's solvation energy added: Hartree–Fock in quadruple zeta, MP2's correlation extrapolated from triple and quadruple zeta (both by PySCF), and Psi4's DLPNO-CCSD(T) less its local MP2 in triple zeta, with its normal cut-offs, but for a tight one on pairs and looser ones on triples. The bases are jun-cc-pV(n+d)Z for H, B to F and Al to Cl, cc-pwCVnZ for the d block, and aug-cc-pwCVnZ less its highest diffuse shell for the heavier p block, with core potentials from Cu on. The d block's outer cores and the heavier p block's d shells are correlated, and other cores are frozen. On 14 small reactions of ours, the local approximation was 0.014 eV (0.6% of their mean size) from canonical CCSD(T) on average, and at most 0.04 eV (3%), and bound every complex a little too weakly.", "water": "With outer waters, a water molecule's chemical potential is the step from (H₂O)₁₂ to (H₂O)₁₃, by the means of about 16 searches of each. Without them, it's that of one molecule in the continuum, at 55.34 mol/L.", "protons": "With outer waters, the proton's chemical potential is calculated, as the step from (H₂O)₁₂ to H⁺(H₂O)₁₂. Without them it isn't calculated: its hydration free energy is −1112.5 kJ/mol, which Tissandier and colleagues derived from measurements (as given by Kelly, Cramer and Truhlar, J. Phys. Chem. B 111, 408).", "properties": "Charges, spins and Wiberg's bond orders are of ωB97M-V's orbitals in SMD, in intrinsic atomic orbitals that are built on the free atoms' Hartree–Fock orbitals. The frontier levels are that calculation's too, where the lowest empty one is often a diffuse state, and the dipole is about the centre of mass.", "tests": "Of 464 species that were searched again with twice the starts, 13 came out over 14 kJ/mol lower with outer waters, which is 2.5 powers of ten in a constant, and 13 as much higher. The largest fall was 25 kJ/mol. Of 925 searches of outer waters on ions that had several, 1 ended over 25 kJ/mol above their middle one, or the lower of two. Such a stray is left out, but wouldn't be noticed in a complex with a ligand, which nearly always has only one. In 189 reactions with no outer waters, ωB97M-V/def2-QZVPPD was 2.9 kJ/mol from the main method on average (4.2% of their free energies' mean size). In 189 reactions with no outer waters, ωB97M-V by Psi4 was 0.9 kJ/mol from the main method on average (1.3% of their free energies' mean size).", "runs": "The runs below include those on rival forms, whose warnings needn't apply to the forms that are used."}, "results": [{"model": "with 12 outer waters", "equation": "[As(C₄H₄O₆)(OH)] ⇌ [As(C₄H₃O₆)(OH)]⁻ + H⁺", "known_error": "Against 183 pKa values of complexes and oxoacids that were measured, or follow from measured constants, ωB97M-V's values with 12 outer waters were 1.6 powers of ten off on average (26% of their mean size), with a mean error of −0.3. The other methods' average misses were: PBE0-D3(BJ) 2.2, r²SCAN-D4 2.6, CCSD(T) 2.1 (on 81). Between like-charged cases that differ only in the ion or the ligand, the 1548 changes were off by 55% of their measured mean size, and 90% of the 1221 of a power of ten or more had the right sign. Within one oxidation state, the 563 changes were off by 80% of their measured mean size, and 85% of the 362 of a power of ten or more had the right sign. The check of ωB97M-V, whose marks were 2 powers of ten, 50% and 85%, was missed. For the 50 with this case's charges, the mean error was −1.0, with a standard deviation of 2.2. For the 3 with this ion, the mean error was +0.2. For the 9 with this ligand, the mean error was −1.7, with a standard deviation of 3.1.", "scatter": "Independent searches of one solute's outer waters scatter by about 6 kJ/mol, which here is a standard deviation of about 1.4 in the value.", "pKa": {"ωB97M-V": 4.8, "PBE0-D3(BJ)": 3.5, "r²SCAN-D4": 3.8, "CCSD(T)": 5.4}, "agreement": "The 4 methods agree in sign, and span 1.9, or 40% of ωB97M-V's value. They share the structures and the model of the water, whose errors aren't in that spread."}, {"model": "with no outer waters", "equation": "[As(C₄H₄O₆)(OH)] ⇌ [As(C₄H₃O₆)(OH)]⁻ + H⁺", "known_error": "Against 184 pKa values of complexes and oxoacids that were measured, or follow from measured constants, ωB97M-V's values with no outer waters were 3.7 powers of ten off on average (61% of their mean size), with a mean error of −1.6. The other methods' average misses were: PBE0-D3(BJ) 3.7, r²SCAN-D4 3.6, LC-ωPBE-D3(BJ) 3.8, CCSD(T) 4.3 (on 98). Between like-charged cases that differ only in the ion or the ligand, the 1583 changes were off by 91% of their measured mean size, and 87% of the 1256 of a power of ten or more had the right sign. Within one oxidation state, the 564 changes were off by 118% of their measured mean size, and 85% of the 363 of a power of ten or more had the right sign. The check of ωB97M-V, whose marks were 2 powers of ten, 50% and 85%, was missed. For the 51 with this case's charges, the mean error was −1.4, with a standard deviation of 3.9. For the 3 with this ion, the mean error was +1.4. For the 9 with this ligand, the mean error was −3.4, with a standard deviation of 1.5.", "pKa": {"ωB97M-V": 1.4, "PBE0-D3(BJ)": 3.3, "r²SCAN-D4": 2.1, "LC-ωPBE-D3(BJ)": 3.7, "CCSD(T)": 3.7}, "agreement": "The 5 methods agree in sign, and span 2.3, or 164% of ωB97M-V's value. They share the structures and the model of the water, whose errors aren't in that spread.", "in_another_continuum": {"ωB97M-V in C-PCM": 1.9}}], "free_energy's_parts_kJ_per_mol": {"ωB97M-V energy in a vacuum": 1348.8, "ωB97M-V SMD solvation": -178.6, "the protons' cited hydration": -1112.5, "B3LYP-D4 nuclear motion, with spin and symmetry": -49.5, "total with no outer waters": 8.2, "ωB97M-V change to the model with outer waters": 19.3, "total with 12 outer waters": 27.5}, "species": [{"species": "[As(C₄H₄O₆)(OH)]", "spin": "singlet", "coordination_number": 3, "shape": "trigonal pyramidal", "bonds_to_the_centre": [{"donor": "alcohol O of C₄H₄O₆", "B3LYP-D4_lengths_Å": [1.828], "ωB97M-V_bond_orders": [0.76]}, {"donor": "carboxyl O of C₄H₄O₆", "B3LYP-D4_lengths_Å": [1.913], "ωB97M-V_bond_orders": [0.62]}, {"donor": "OH", "B3LYP-D4_lengths_Å": [1.78], "ωB97M-V_bond_orders": [0.89]}], "ωB97M-V_charges_e": {"As": 1.43, "C₄H₄O₆": -0.98, "OH": -0.45}, "the_ligands'_movable_protons_are_on": {"carboxyl O": 1, "alcohol O": 1}, "most_positive_proton": {"on": "O", "ωB97M-V_charge_e": 0.435, "B3LYP-D4_bond_length_Å": 0.977}, "ωB97M-V_levels_eV": {"highest filled": -10.555, "lowest empty": 0.874}, "ωB97M-V_dipole_D": 4.59, "ωB97M-V_SMD_solvation_energy_kJ_per_mol": -112.6, "CCSD_T1_diagnostic": 0.0157, "B3LYP-D4_zero_point_energy_kJ_per_mol": 281.6, "symmetry_number": 1, "searched": {"relaxations by the learned potential": 264, "constitutions ranked by DFT": 29, "forms that DFT began to relax": 9}, "B3LYP-D4_harmonic_wavenumbers_cm⁻¹": "49 53 107 127 173 202 225 247 270 326 328 367 411 469 516 537 596 613 623 642 651 692 782 844 900 913 997 1078 1128 1184 1206 1252 1271 1277 1308 1334 1381 1406 1748 1772 3065 3108 3433 3690 3782", "B3LYP-D4_atoms_Å": "As 0.000 0.000 0.000; O -2.979 3.635 -0.645; C -3.478 2.678 -0.092; O -4.619 2.109 -0.468; C -2.875 1.998 1.138; O -1.692 2.638 1.553; C -2.560 0.523 0.830; O -1.757 0.389 -0.326; C -1.838 -0.108 2.030; O -0.584 -0.429 1.770; O -2.364 -0.288 3.112; H -3.640 2.015 1.934; H -3.507 -0.017 0.680; O 0.616 1.631 0.358; H -4.979 2.566 -1.253; H -1.877 3.552 1.820; H -0.073 2.193 0.790", "its_clusters_with_outer_waters": [{"hydrogen_bonds_given_to_the_outer_waters": 2, "hydrogen_bonds_taken_from_them": 4, "ωB97M-V_charge_on_them_e": 0.03, "B3LYP-D4_bonds_to_the_centre_Å": {"alcohol O of C₄H₄O₆": [1.825], "carboxyl O of C₄H₄O₆": [1.919], "OH": [1.785]}, "ωB97M-V_chemical_potential_less_that_with_no_outer_waters_kJ_per_mol": -2.7}], "the_first_cluster's_B3LYP-D4_atoms_Å": "As 0.000 0.000 0.000; O -3.084 3.690 -0.905; C -3.405 2.972 0.036; O -4.609 2.515 0.247; C -2.420 2.527 1.119; O -1.152 3.104 0.977; C -2.298 0.991 1.115; O -1.750 0.510 -0.098; C -1.409 0.548 2.280; O -0.262 0.026 1.901; O -1.731 0.678 3.451; H -2.881 2.808 2.081; H -3.294 0.552 1.264; O 0.783 1.601 -0.108; H -5.331 2.888 -0.389; H -1.184 4.091 1.165; H 0.190 2.309 0.270; O -5.359 3.964 3.250; H -4.995 3.064 3.450; H -5.654 4.309 4.106; O -4.427 1.468 3.891; H -3.478 1.237 3.783; H -4.636 1.252 4.812; O -2.976 7.204 -3.125; H -2.298 6.747 -2.565; H -2.698 7.045 -4.039; O -3.836 6.043 2.125; H -4.450 6.313 1.399; H -4.272 5.262 2.531; O 1.426 2.485 -2.664; H 1.224 2.128 -1.769; H 2.348 2.234 -2.831; O -1.314 5.831 -1.430; H -0.441 5.578 -1.823; H -1.807 4.993 -1.312; O -4.868 5.438 -2.151; H -4.304 6.104 -2.611; H -4.227 4.794 -1.779; O -1.255 5.701 1.368; H -1.218 5.940 0.415; H -2.200 5.847 1.634; O 1.116 5.205 -2.513; H 1.176 5.541 -3.420; H 1.248 4.226 -2.593; O -6.589 3.461 -1.066; H -6.265 4.204 -1.610; H -6.975 3.883 -0.260; O -5.719 6.669 0.196; H -5.431 6.261 -0.655; H -6.367 6.032 0.566; O -7.252 4.595 1.338; H -8.127 4.652 1.748; H -6.634 4.287 2.045"}, {"species": "[As(C₄H₃O₆)(OH)]⁻", "spin": "singlet", "coordination_number": 3, "shape": "trigonal pyramidal", "bonds_to_the_centre": [{"donor": "alcohol O of C₄H₃O₆", "B3LYP-D4_lengths_Å": [1.825], "ωB97M-V_bond_orders": [0.77]}, {"donor": "carboxyl O of C₄H₃O₆", "B3LYP-D4_lengths_Å": [1.911], "ωB97M-V_bond_orders": [0.62]}, {"donor": "OH", "B3LYP-D4_lengths_Å": [1.781], "ωB97M-V_bond_orders": [0.89]}], "ωB97M-V_charges_e": {"As": 1.42, "C₄H₃O₆": -1.96, "OH": -0.46}, "the_ligands'_movable_protons_are_on": {"alcohol O": 1}, "most_positive_proton": {"on": "O", "ωB97M-V_charge_e": 0.395, "B3LYP-D4_bond_length_Å": 0.984}, "ωB97M-V_levels_eV": {"highest filled": -9.778, "lowest empty": 1.018}, "ωB97M-V_dipole_D": 13.46, "ωB97M-V_SMD_solvation_energy_kJ_per_mol": -291.2, "CCSD_T1_diagnostic": 0.0166, "B3LYP-D4_zero_point_energy_kJ_per_mol": 249.3, "symmetry_number": 1, "searched": {"relaxations by the learned potential": 264, "constitutions ranked by DFT": 32, "forms that DFT began to relax": 9}, "other_forms": [{"form": "[As(C₄H₃O₆)(OH)(H₂O)]⁻", "spin": "singlet", "shape": "seesaw", "donors": {"carboxyl O of C₄H₃O₆": 1, "alcohol O of C₄H₃O₆": 1, "OH": 1, "H₂O": 1}, "the_ligands'_movable_protons_are_on": {"alcohol O": 1}, "free_energy_above_it_with_no_outer_waters_kJ_per_mol": {"ωB97M-V": 14.9, "PBE0-D3(BJ)": 14.8, "r²SCAN-D4": 11.8, "LC-ωPBE-D3(BJ)": 18.0}}], "B3LYP-D4_harmonic_wavenumbers_cm⁻¹": "49 73 105 126 169 210 220 267 313 331 361 422 493 540 553 599 623 634 653 710 725 806 845 904 912 990 1068 1118 1219 1248 1271 1306 1310 1343 1368 1420 1627 1740 3052 3099 3357 3501", "B3LYP-D4_atoms_Å": "As 0.000 0.000 0.000; O 1.624 -0.743 -0.680; C 2.680 0.043 -0.549; O 3.784 -0.258 -0.965; C 2.371 1.365 0.161; O 1.061 1.310 0.700; C 2.549 2.550 -0.800; O 1.679 2.447 -1.919; C 2.306 3.902 -0.080; O 2.981 4.145 0.946; O 1.448 4.649 -0.623; H 3.097 1.478 0.982; H 3.600 2.540 -1.138; O -0.512 0.791 -1.511; H 1.232 3.323 -1.938; H 0.194 1.408 -1.835", "forms_compared_with_outer_waters": {"about": "Each is from its own search, and as DFT left it. Their free energies are by ωB97M-V and the learned potential's vibrations, and are unsure by about 10 kJ/mol. ", "forms": [{"form": "[As(C₄H₃O₆)(OH)]⁻", "spin": "singlet", "shape": "trigonal pyramidal", "donors": {"carboxyl O of C₄H₃O₆": 1, "alcohol O of C₄H₃O₆": 1, "OH": 1}, "the_ligands'_movable_protons_are_on": {"alcohol O": 1}, "free_energy_kJ_per_mol": 0}, {"form": "[As(C₄H₃O₆)(OH)(H₂O)]⁻", "spin": "singlet", "shape": "seesaw", "donors": {"carboxyl O of C₄H₃O₆": 1, "alcohol O of C₄H₃O₆": 1, "OH": 1, "H₂O": 1}, "the_ligands'_movable_protons_are_on": {"alcohol O": 1}, "free_energy_kJ_per_mol": 2}]}, "its_clusters_with_outer_waters": [{"hydrogen_bonds_given_to_the_outer_waters": 0, "hydrogen_bonds_taken_from_them": 7, "ωB97M-V_charge_on_them_e": -0.42, "B3LYP-D4_bonds_to_the_centre_Å": {"alcohol O of C₄H₃O₆": [1.829], "carboxyl O of C₄H₃O₆": [1.909], "OH": [1.784]}, "ωB97M-V_chemical_potential_less_that_with_no_outer_waters_kJ_per_mol": 9.5}], "the_first_cluster's_B3LYP-D4_atoms_Å": "As 0.000 0.000 0.000; O 1.757 -0.744 0.063; C 2.702 0.113 0.398; O 3.879 -0.195 0.488; C 2.190 1.532 0.644; O 0.773 1.510 0.683; C 2.714 2.485 -0.445; O 2.243 2.105 -1.731; C 2.295 3.943 -0.158; O 2.693 4.466 0.912; O 1.596 4.490 -1.051; H 2.578 1.867 1.617; H 3.816 2.441 -0.419; O 0.019 0.448 -1.727; H 1.831 2.920 -2.093; H 0.800 1.022 -1.935; O 2.104 7.125 1.332; H 1.291 7.204 0.795; H 2.378 6.190 1.161; O -1.144 5.438 2.207; H -0.466 5.822 2.816; H -0.864 5.741 1.311; O 3.703 0.438 -3.484; H 3.200 1.027 -2.884; H 3.043 -0.203 -3.846; O 3.227 -3.386 -2.658; H 2.634 -3.600 -1.921; H 3.862 -2.717 -2.291; O 2.086 -1.579 -4.456; H 1.125 -1.489 -4.260; H 2.409 -2.278 -3.841; O 0.959 6.381 3.766; H 1.396 6.773 2.973; H 1.378 5.491 3.831; O -0.603 -1.286 -3.783; H -1.118 -0.798 -4.444; H -0.462 -0.648 -3.047; O -0.174 6.366 -0.213; H -0.745 6.646 -0.944; H 0.456 5.700 -0.594; O -3.711 6.214 2.811; H -2.776 5.971 2.599; H -3.674 7.154 3.039; O 4.934 -1.409 -1.852; H 4.657 -1.127 -0.959; H 4.565 -0.704 -2.441; O 2.045 3.796 3.566; H 1.168 3.371 3.413; H 2.374 3.957 2.655; O -0.455 2.808 2.820; H -0.756 3.694 2.512; H -0.097 2.360 2.024"}], "run_times": ["a search by a learned potential (OrbMol-v2, with a cheap continuum), with single points and forces by B3LYP-D4 in C-PCM water in PySCF, 2 runs (22 to 23 atoms): 348 to 504 s each on 16 vCPUs (AMD EPYC).", "relaxation of the likeliest forms by B3LYP-D4 in C-PCM water, in PySCF, 2 runs (19 to 20 atoms): 566 to 579 s each on 8 vCPUs (AMD EPYC).", "a search by a learned potential (OrbMol-v2, with a cheap continuum), with single points by B3LYP-D4 in C-PCM water in PySCF (3 atoms): 18 s on 8 vCPUs (AMD EPYC).", "relaxation of the likeliest forms by B3LYP-D4 in C-PCM water, in PySCF (3 atoms): 17 s on 4 vCPUs (AMD EPYC).", "vibrations by B3LYP-D4 in C-PCM water, in PySCF (3 atoms): 5 s on 4 vCPUs (AMD EPYC).", "def2-TZVPD single points in PySCF, in four functionals in SMD water, and in ωB97M-V also in C-PCM and a vacuum, 5 runs (3 to 19 atoms): 11 to 1,005 s each on 4 vCPUs (AMD EPYC).", "vibrations by B3LYP-D4 in C-PCM water, in PySCF, 3 runs (16 to 19 atoms): 195 to 380 s each on 16 vCPUs (AMD EPYC, Intel Xeon).", "a search for forms with more bound waters by a learned potential (OrbMol-v2, with a cheap continuum), with single points by B3LYP-D4 in C-PCM water in PySCF (20 atoms): 69 s on 8 vCPUs (AMD EPYC).", "a search of outer waters by a learned potential (OrbMol-v2, with a cheap continuum), 4 runs (52 to 56 atoms): 703 to 1,306 s each on 32 vCPUs (AMD EPYC, Intel Xeon).", "relaxation with outer waters by B3LYP-D4 in C-PCM water, in PySCF, 4 runs (52 to 56 atoms): 774 to 1,402 s each on 16 vCPUs (AMD EPYC, Intel Xeon).", "def2-TZVPD single points in PySCF, in three functionals in SMD water, 4 runs (52 to 56 atoms): 751 to 1,126 s each on 32 vCPUs (AMD EPYC, Intel Xeon).", "vibrations with outer waters by B3LYP-D4 in C-PCM water, in PySCF, 4 runs (52 to 53 atoms): 2,136 to 2,891 s each on 32 vCPUs (AMD EPYC)."]}